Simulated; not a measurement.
{"formula": "FeTi3(PO4)6", "space_group": "R3", "property": "Bader charges", "method": {"name": "r²SCAN+U (U = 2.5 eV on Fe and 1.4 eV on Ti), with Bader's analysis of the density", "program": "our DFT code", "known_error": "In our tests on over 100 crystals, our DFT code's and VASP's mean charges of an element differed by 0.01 e in the median, and by about 0.3 e at most, in perchlorates, where our DFT code's match a calculation with all the electrons."}, "notes": ["Sites are numbered by element in the order of the structure's list, and are given only where an element's atoms differ by 0.05 e or more.", "A Bader charge is not an oxidation state: in a salt it's usually smaller, and in an alloy it also counts how the atoms share the space.", "Our own script averages the atoms' charges, and gives any maximum of the density on a bond between two like atoms of a non-metal or metalloid to those atoms.", "The remaining notes are on the crystal's structure and ground state.", "In our tests on oxides, the gap in r²SCAN with a U missed measured ones by 0.5 eV on average, and was about as often too wide as too narrow.", "r²SCAN+U can choose the wrong magnetic order, or give one to a crystal that really has none."], "caution": "The crystal's structure or ground state is in some doubt; see the notes after the results.", "values": {"mean_charges_e": {"Fe": 2.09, "Ti": 2.53, "P": 3.92, "O": -1.38}, "charges_of_unlike_sites_e": {"O1": -1.41, "O2": -1.43, "O3": -1.36, "O4": -1.33, "O5": -1.36, "O6": -1.41, "O7": -1.43, "O8": -1.33}, "mean_basin_volumes_Å3": {"Fe": 7.3, "Ti": 6.7, "P": 2.8, "O": 16.3}}, "structure": {"cell": {"a": 8.565, "c": 21.805}, "sites": [["Fe", "3a", 0, 0, -0.0004], ["Ti", "3a", 0, 0, 0.2181], ["Ti", "3a", 0, 0, 0.4967], ["Ti", "3a", 0, 0, 0.7158], ["P", "9b", 0.0002, 0.2849, 0.1079], ["P", "9b", -0.0028, 0.7164, 0.607], ["O", "9b", 0.0023, 0.8165, 0.2682], ["O", "9b", 0.0029, 0.8181, 0.5492], ["O", "9b", 0.0598, 0.2103, 0.7641], ["O", "9b", 0.0429, 0.2079, 0.0512], ["O", "9b", 0.1756, 0.7115, 0.3299], ["O", "9b", 0.1464, 0.4819, 0.1143], ["O", "9b", 0.1552, 0.4766, 0.8318], ["O", "9b", 0.1825, 0.7351, 0.6168]], "relaxed_in": "r²SCAN+U (U = 2.5 eV on Fe and 1.4 eV on Ti)", "starting_structure": "a calculated one from the Materials Project"}, "ground_state": {"method": "r²SCAN+U", "program": "our DFT code", "energy_above_hull_meV_per_atom": 90, "magnetic_order": "ferromagnetic"}, "notes_on_the_results": {"notes": ["The basins leave out 6% of the cell, where the density is under 0.001 electrons per bohr³.", "The remaining notes are on the crystal's structure and ground state.", "The Fe ions lie on a symmetry axis and, by a rough count from the net moment, may have their d level partly filled. Uniform strains that split it led to no clearly lower state, but no run started from a Jahn–Teller distortion that alternates from ion to ion. So r²SCAN+U could have missed a gap that needs such a distortion, or an order of the orbitals or charges."]}, "run_times": {"this_property": ["Our DFT code, r²SCAN+U single point with Bader charges (34 atoms, 6×6×6 k-mesh, spin-polarised): 2.2 min on 16 vCPUs (AMD EPYC)."]}}